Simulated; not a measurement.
{"formula": "HfTa4Ir5", "space_group": "P4/mmm", "property": "optical response and colour of a metal", "method": {"name": "r²SCAN", "program": "dft", "known_error": "In our tests on 21 metals, its reflectance near 633 nm missed the measured one by 4 percentage points in the median, but by 19 to 28 in copper, TiN and AuAl₂, and in an earlier test by 38 in VN."}, "notes": ["The spectrum is that of independent particles, without local fields or spin–orbit coupling. The free electrons' damping isn't calculated, but taken as 0.1 eV. The transitions between bands are smeared by 0.1 eV, and their lifetimes, which would smooth peaks and dips, are left out.", "A reflectance is a flat surface's at normal incidence, and the colour is that of its mirror reflection in daylight. They and ε are means over polarisations. The film is free-standing and has that mean ε, and the sunlight is AM1.5G. The sphere is far smaller than the wavelength, and a value for a range is a mean over photon energy. The dip is the lowest clear local minimum from 390 to 750 nm, and its place is only rough.", "The lowest plasmon is taken as the first energy at which ε₁ rises through zero with an ε₂ under 2, or under 5 if that zero is sharp."], "values": {"unscreened_plasma_energy_of_free_electrons_eV": 6.92, "least_unscreened_plasma_energy_over_polarisations_eV": 6.6, "polarisation_of_plasmon_and_onset": "none, as they are those of the mean ε", "lowest_plasmon_eV": null, "interband_onset_eV": null, "reflectance_percent": {"450 nm": 54, "550 nm": 49, "633 nm": 43, "650 nm": 41}, "permittivity_at_633_nm": {"ε1": 13, "ε2": 14}, "dip_in_reflectance": {"wavelength_nm": 740, "reflectance_percent": 36}, "interband_ε2": {"0.5 eV": 32, "0.75 eV": 20, "1 eV": 7.3, "1.25 eV": 4.7, "1.5 eV": 6.0, "2 eV": 15, "3 eV": 26, "5 eV": 14}, "colour_CIELAB": {"L*": 75, "a*": -3, "b*": -6, "C*": 6}, "sunlight_absorbed_by_an_opaque_piece_percent": 40, "daylight_through_a_10_nm_film_percent": 21, "width_of_hyperbolic_range_eV": 0.0, "absorption_of_a_small_sphere_in_water_um2_per_um3": {"400 to 700 nm": 8.6, "700 to 1350 nm": 8.8}, "mean_interband_ε2_from_800_to_2500_nm": 12}, "structure": {"cell": {"a": 2.903, "c": 19.085}, "sites": [["Hf", "1a", 0, 0, 0], ["Ta", "2g", 0, 0, 0.2006], ["Ta", "2g", 0, 0, 0.4003], ["Ir", "1d", 0.5, 0.5, 0.5], ["Ir", "2h", 0.5, 0.5, 0.1028], ["Ir", "2h", 0.5, 0.5, 0.3001]], "relaxed_in": "r²SCAN", "starting_structure": "a calculated one from the Alexandria database"}, "ground_state": {"method": "r²SCAN", "program": "dft", "energy_above_hull_meV_per_atom": 51, "magnetic_order": "none"}, "notes_on_the_results": {"notes": ["The free electrons' plasma energy is 6.92 eV (7.1 across c and 6.6 along c). The mean ε₁ first rises through zero at 1.52 eV, but with an ε₂ of 7.6 that is too damped to count as a plasmon. The mean ε has no plasmon up to 24 eV.", "Up to 8 eV, the mean ε₂ of the transitions between bands has a local peak of 27 at 2.9 eV. It is already over 1 at 0.3 eV, the lowest energy that is looked at, so no onset is given.", "At 633 nm, depending on the polarisation, it reflects 46% across c and 36% along c, a contrast of 10 points.", "Between 0.5 and 5 eV, a small sphere of it in water absorbs with its most prominent peak at 1.44 eV, where its cross-section for each volume is 18 μm² per μm³ and ε is −1.6 + 7.6i for the polarisation that absorbs most. By 5 eV that cross-section has risen further, to 39. The sphere's plasmon needs ε₁ near −3.5 and a small ε₂.", "From 2.98 eV to 5.11 eV, ε₁ is negative for one polarisation and positive for another, and that is the widest of several such stretches. But to count as hyperbolic it has to be larger in size than ε₂ in both, and no such range is 0.05 eV wide. Within that stretch it comes nearest at 3.98 eV, where ε is −4.5 + 14i across c and 4.2 + 13i along c."]}, "run_times": {"this_property": ["r²SCAN single point with independent-particle optics (10 atoms, 484 k-points, 242-point k-mesh for the optics, 185 bands, k·p interpolation between the k-points): 2.2 min on 4 vCPUs (AMD EPYC)."]}}